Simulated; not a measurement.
{"series": "Ions by the loss of Cl from SnClₙBr, in the gas", "what_changes": "the number of Cl ligands, n", "about": "These values are gathered from the members' own records, and the series may have further members that aren't given here. A pair of members is compared in the methods that have both. The methods disagree on it if two put it in opposite orders, each by more than any stated margin, and it's otherwise too close to tell if one is within that margin. Signs are counted likewise. A percentage is null where the mean size is within the margin. Agreement between methods doesn't show that they're right.", "quantities": [{"quantity": "the threshold at 0 K of dissociative attachment, with the electron on what is lost, in eV", "methods_and_checks": ["A threshold is the least energy that an electron has to bring for the parts at rest, with no barrier or resonance calculated, and a negative one means that the step gives out energy. Single points in PySCF, in a triple-zeta basis with diffuse functions (quadruple zeta for CCSD(T)), on ωB97X-D3(BJ) structures, with a shared spin–orbit shift and, unless the value is vertical, zero-point energy. A member may never have been made. Each ion has the lowest form that any start reached. Other isomers weren't searched for, and may lie lower. Thresholds of attachment aren't checked against measurements."], "members": [{"member": "e⁻ + SnClBr → SnBr + Cl⁻", "ωB97M-V": 0.29, "PBE0-D3(BJ)": 0.36, "r²SCAN-D4": 0.36, "B2GP-PLYP-D3(BJ)": 0.36, "CCSD(T)": 0.33}, {"member": "e⁻ + SnCl2Br → SnClBr + Cl⁻", "ωB97M-V": -1.68, "PBE0-D3(BJ)": -1.56, "r²SCAN-D4": -1.51, "B2GP-PLYP-D3(BJ)": -1.72, "CCSD(T)": -1.7}, {"member": "e⁻ + SnCl3Br → SnCl2Br + Cl⁻", "ωB97M-V": -0.05, "PBE0-D3(BJ)": -0.07, "r²SCAN-D4": -0.14, "B2GP-PLYP-D3(BJ)": -0.05, "CCSD(T)": 0.04}], "agreement": {"margin": 0.05, "all methods": {"on_each_member's_sign": {"agree": 2, "disagree": 0, "too_close_to_tell": 1}, "on_each_pair's_order": {"agree": 3, "disagree": 0}}, "PBE0-D3(BJ) against ωB97M-V": {"on_each_member's_sign": {"agree": 2, "disagree": 0, "too_close_to_tell": 1}, "on_each_pair's_order": {"agree": 3, "disagree": 0}, "mean_difference": 0.0567, "mean_absolute_difference_as_percent_of_the_mean_size": 10.4, "mean_absolute_difference_in_changes_between_members_as_percent_of_their_mean_size": 7.1}, "r²SCAN-D4 against ωB97M-V": {"on_each_member's_sign": {"agree": 2, "disagree": 0, "too_close_to_tell": 1}, "on_each_pair's_order": {"agree": 3, "disagree": 0}, "mean_difference": 0.05, "mean_absolute_difference_as_percent_of_the_mean_size": 16.3, "mean_absolute_difference_in_changes_between_members_as_percent_of_their_mean_size": 13.2}, "B2GP-PLYP-D3(BJ) against ωB97M-V": {"on_each_member's_sign": {"agree": 2, "disagree": 0, "too_close_to_tell": 1}, "on_each_pair's_order": {"agree": 3, "disagree": 0}, "mean_difference": 0.01, "mean_absolute_difference_as_percent_of_the_mean_size": 5.4, "mean_absolute_difference_in_changes_between_members_as_percent_of_their_mean_size": 5.6}, "CCSD(T) against ωB97M-V": {"on_each_member's_sign": {"agree": 2, "disagree": 0, "too_close_to_tell": 1}, "on_each_pair's_order": {"agree": 3, "disagree": 0}, "mean_difference": 0.0367, "mean_absolute_difference_as_percent_of_the_mean_size": 7.4, "mean_absolute_difference_in_changes_between_members_as_percent_of_their_mean_size": 5.6}}}, {"quantity": "the threshold at 0 K of dissociative ionisation, in eV", "methods_and_checks": ["A threshold is the least energy that an electron has to bring for the parts at rest, with no barrier or resonance calculated, and a negative one means that the step gives out energy. Single points in PySCF, in a triple-zeta basis with diffuse functions (quadruple zeta for CCSD(T)), on ωB97X-D3(BJ) structures, with a shared spin–orbit shift and, unless the value is vertical, zero-point energy. A member may never have been made. Each ion has the lowest form that any start reached. Other isomers weren't searched for, and may lie lower. The check that follows covers only the members that are marked as within it. On 16 measured thresholds of dissociative ionisation (of halomethanes, three hydrides and three carbonyls), ωB97M-V is off by a mean of 0.25 eV (2.1%), which passes the limit of 3% that was set beforehand, as do its trends."], "members": [{"member": "e⁻ + SnClBr → SnBr⁺ + Cl + 2 e⁻", "ωB97M-V": 10.97, "PBE0-D3(BJ)": 10.99, "r²SCAN-D4": 11.09, "B2GP-PLYP-D3(BJ)": 10.91, "CCSD(T)": 10.95}, {"member": "e⁻ + SnCl2Br → SnClBr⁺ + Cl + 2 e⁻", "ωB97M-V": 11.6, "PBE0-D3(BJ)": 11.56, "r²SCAN-D4": 11.64, "B2GP-PLYP-D3(BJ)": 11.51, "CCSD(T)": 11.57}, {"member": "e⁻ + SnCl3Br → SnCl2Br⁺ + Cl + 2 e⁻", "ωB97M-V": 12.05, "PBE0-D3(BJ)": 11.99, "r²SCAN-D4": 12.06, "B2GP-PLYP-D3(BJ)": 11.98, "CCSD(T)": 12.05}], "agreement": {"margin": 0.05, "all methods": {"on_each_member's_sign": {"agree": 3, "disagree": 0}, "on_each_pair's_order": {"agree": 3, "disagree": 0}}, "PBE0-D3(BJ) against ωB97M-V": {"on_each_member's_sign": {"agree": 3, "disagree": 0}, "on_each_pair's_order": {"agree": 3, "disagree": 0}, "mean_difference": -0.0267, "mean_absolute_difference_as_percent_of_the_mean_size": 0.3, "mean_absolute_difference_in_changes_between_members_as_percent_of_their_mean_size": 7.4}, "r²SCAN-D4 against ωB97M-V": {"on_each_member's_sign": {"agree": 3, "disagree": 0}, "on_each_pair's_order": {"agree": 3, "disagree": 0}, "mean_difference": 0.0567, "mean_absolute_difference_as_percent_of_the_mean_size": 0.5, "mean_absolute_difference_in_changes_between_members_as_percent_of_their_mean_size": 10.2}, "B2GP-PLYP-D3(BJ) against ωB97M-V": {"on_each_member's_sign": {"agree": 3, "disagree": 0}, "on_each_pair's_order": {"agree": 3, "disagree": 0}, "mean_difference": -0.0733, "mean_absolute_difference_as_percent_of_the_mean_size": 0.6, "mean_absolute_difference_in_changes_between_members_as_percent_of_their_mean_size": 2.8}, "CCSD(T) against ωB97M-V": {"on_each_member's_sign": {"agree": 3, "disagree": 0}, "on_each_pair's_order": {"agree": 3, "disagree": 0}, "mean_difference": -0.0167, "mean_absolute_difference_as_percent_of_the_mean_size": 0.1, "mean_absolute_difference_in_changes_between_members_as_percent_of_their_mean_size": 2.8}}}, {"quantity": "the threshold at 0 K of dissociative attachment, with the electron on what remains, in eV", "methods_and_checks": ["A threshold is the least energy that an electron has to bring for the parts at rest, with no barrier or resonance calculated, and a negative one means that the step gives out energy. Single points in PySCF, in a triple-zeta basis with diffuse functions (quadruple zeta for CCSD(T)), on ωB97X-D3(BJ) structures, with a shared spin–orbit shift and, unless the value is vertical, zero-point energy. A member may never have been made. Each ion has the lowest form that any start reached. Other isomers weren't searched for, and may lie lower. Thresholds of attachment aren't checked against measurements."], "members": [{"member": "e⁻ + SnClBr → SnBr⁻ + Cl", "ωB97M-V": 2.5, "PBE0-D3(BJ)": 2.44, "r²SCAN-D4": 2.43, "B2GP-PLYP-D3(BJ)": 2.51, "CCSD(T)": 2.42}, {"member": "e⁻ + SnCl2Br → SnClBr⁻ + Cl", "ωB97M-V": 0.24, "PBE0-D3(BJ)": 0.29, "r²SCAN-D4": 0.35, "B2GP-PLYP-D3(BJ)": 0.17, "CCSD(T)": 0.17}, {"member": "e⁻ + SnCl3Br → SnCl2Br⁻ + Cl", "ωB97M-V": -0.53, "PBE0-D3(BJ)": -0.51, "r²SCAN-D4": -0.51, "B2GP-PLYP-D3(BJ)": -0.64, "CCSD(T)": -0.54}], "agreement": {"margin": 0.05, "all methods": {"on_each_member's_sign": {"agree": 3, "disagree": 0}, "on_each_pair's_order": {"agree": 3, "disagree": 0}}, "PBE0-D3(BJ) against ωB97M-V": {"on_each_member's_sign": {"agree": 3, "disagree": 0}, "on_each_pair's_order": {"agree": 3, "disagree": 0}, "mean_difference": 0.00333, "mean_absolute_difference_as_percent_of_the_mean_size": 4.0, "mean_absolute_difference_in_changes_between_members_as_percent_of_their_mean_size": 3.6}, "r²SCAN-D4 against ωB97M-V": {"on_each_member's_sign": {"agree": 3, "disagree": 0}, "on_each_pair's_order": {"agree": 3, "disagree": 0}, "mean_difference": 0.02, "mean_absolute_difference_as_percent_of_the_mean_size": 6.1, "mean_absolute_difference_in_changes_between_members_as_percent_of_their_mean_size": 5.9}, "B2GP-PLYP-D3(BJ) against ωB97M-V": {"on_each_member's_sign": {"agree": 3, "disagree": 0}, "on_each_pair's_order": {"agree": 3, "disagree": 0}, "mean_difference": -0.0567, "mean_absolute_difference_as_percent_of_the_mean_size": 5.8, "mean_absolute_difference_in_changes_between_members_as_percent_of_their_mean_size": 4.0}, "CCSD(T) against ωB97M-V": {"on_each_member's_sign": {"agree": 3, "disagree": 0}, "on_each_pair's_order": {"agree": 3, "disagree": 0}, "mean_difference": -0.0533, "mean_absolute_difference_as_percent_of_the_mean_size": 4.9, "mean_absolute_difference_in_changes_between_members_as_percent_of_their_mean_size": 2.3}}}]}